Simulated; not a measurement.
{"material": "amorphous SiO₂/largely crystalline HfO₂ with an oxide layer of 50% Dy and 50% V", "family": "dipole layers between amorphous silica and largely crystalline hafnia", "design": {"dopant": "Dy", "codopant": "V", "share": 50}, "added_cations_1e14_per_cm2": {"Dy": 3.63, "V": 3.63}, "method": "Learned potentials made this structure. NEP89 quenched the two films, and PET-MAD relaxed them, and then, with every mass set to 25 u, melted the middle of the stack at 5000 K, held it at 3200 K for 4.5 ps, cooled it to 1400 K in 9 ps and then to 100 K, and relaxed it. r²SCAN in our DFT code at 500 eV (PAW, Γ point, dipole correction) then relaxed it for up to 12 steps, towards 0.12 eV/Å. Atoms tagged 0 stayed where the potentials put them, and those tagged 2 moved as one body. The undoped stacks' and crystalline oxides' values were calculated beforehand in our DFT code, with the same PAW files. A threshold shift is the vacuum step of a blank, which is the same stack with a layer of HfO₂, less this stack's. The learned potential is poor for open 4f shells, so it melted Y in place of Dy, and only the DFT relaxation tells the two apart. There Dy is trivalent, with its 4f electrons held in the core, so their levels are left out of the gap.", "check_against_measurements": "This method missed its check: for six elements, differences between mean shifts were 0.32 V off, where 0.25 was allowed and predicting no change gives 0.44. That supports a large change's direction, and not its size. The other quantities are unchecked. Measured with Dy alone, in other stacks: about −0.25 V from a 1 nm cap, of which an unknown share reached the interface (Van Elshocht et al., Journal of Vacuum Science and Technology B 27, 209, 2009). No measured shift was compared for V.", "limits": "There is no silicon channel, gate metal or fixed charge, and the layer was put at the interface by hand. The potentials have no explicit long-range electrostatics. PET-MAD's energies favour large dipoles more than r²SCAN's do, so it probably exaggerates differences between layers. The slab's free faces can set its gap. The melt's height is fixed by an assumed volume for each oxide, which the added thickness mostly repeats.", "note": "This is one small glass. Its step scatters from glass to glass by 0.6 to 1.2 V, depending on the layer, so only the mean of many is a prediction. A state's shares are as our DFT code divides it among the atoms, and another division would give other shares.", "caution": "Some of these results are doubtful; see the notes after them.", "zero_of_the_shifts": "The blank only adds HfO₂ to HfO₂, which should shift nothing, yet its vacuum step lies 0.26 ± 0.05 V from that of the stack with no layer, for an unknown cause. So the zero of these shifts is unsure by about that much, and those from the blank were mostly more negative than the measured ones.", "threshold_shift_of_all_cells_V": {"mean": -0.297, "standard_error": 0.083, "cells": 126, "mean_from_the_stack_with_no_layer": -0.037}, "r2SCAN": {"vacuum_step_hafnia_less_silica_eV": -1.33, "slab_gap_eV": 2.214, "highest_filled_state_shares": {"Si": 0.01, "O": 0.95, "Hf": 0.04, "V": 0.0, "Dy": 0.0}, "lowest_empty_state_shares": {"Si": 0.01, "O": 0.29, "Hf": 0.0, "V": 0.68, "Dy": 0.01}, "threshold_shift_V": -0.21, "largest_force_left_eV_per_angstrom": 0.075, "dopants": {"Dy": {"effective_coordination_number": 5.59, "oxygen_bond_angstrom": 2.278, "share_of_its_oxygens_on_Si": 0.38, "share_of_its_oxygens_on_Hf": 0.48}, "V": {"effective_coordination_number": 3.85, "oxygen_bond_angstrom": 1.707, "share_of_its_oxygens_on_Si": 0.2, "share_of_its_oxygens_on_Hf": 0.4}}, "Si_O_Si_bridges": 43, "oxygens_on_one_Si": 10, "O_O_bonds": 0}, "structure_from_the_learned_potentials": {"cell_angstrom": [10.5, 10.5, 30.0], "elements": "Si O Si O O O O Si Si Si O Si Si O O O O O Si O O O Si Si O O Si O O Si Si O Si O O O O O Si O O Si O O O O O Si Si O O O O Si Si O O O O O O Si Si O O O O Si O Si O O O Hf Hf O Hf Hf O Hf Hf O O O O O O O O O Hf Hf Hf O O O O O O O Hf Hf Hf Hf O O O O Hf O O O Hf O O Hf O O O O O Hf O O O O O Hf O O O O Hf O Hf Hf Hf Hf O O O O O Hf O O O V Dy O O O V O O O O V O O O O Dy O O V Dy Dy", "tags": "111110010000110110011101010101100001001110000101001011000001110010111011222111211211211111222111121211121212111112122212112122121112111112111221111111111111111111111111", "positions_angstrom": [[6.355, 6.899, 9.676], [7.657, 9.371, 11.73], [1.479, 4.264, 10.589], [2.097, 3.291, 14.059], [7.105, 0.47, 9.685], [4.228, 0.771, 6.076], [3.615, 0.023, 8.431], [0.37, 6.921, 10.153], [8.544, 1.323, 6.192], [1.654, 8.799, 6.697], [7.317, 7.693, 6.174], [6.32, 3.353, 6.229], [7.478, 5.893, 12.462], [7.038, 3.1, 10.298], [10.498, 6.438, 8.618], [7.099, 6.253, 10.946], [1.299, 8.276, 18.437], [3.289, 8.769, 6.527], [4.272, 9.977, 7.046], [6.353, 8.506, 9.725], [1.21, 3.037, 11.593], [9.006, 6.142, 12.903], [1.027, 1.058, 5.908], [5.793, 3.009, 9.249], [3.034, 5.487, 8.093], [4.623, 2.082, 9.922], [7.544, 6.204, 6.816], [1.717, 7.714, 10.519], [8.376, 9.32, 8.057], [4.593, 1.437, 11.4], [7.055, 2.907, 11.922], [3.107, 3.1, 7.203], [0.102, 6.146, 7.038], [7.594, 2.522, 5.644], [7.888, 10.376, 5.777], [8.107, 1.916, 12.527], [9.104, 5.886, 6.509], [1.35, 9.315, 8.238], [0.854, 2.875, 13.146], [9.557, 10.375, 10.188], [0.432, 5.452, 10.901], [2.081, 4.222, 7.738], [1.308, 1.248, 7.513], [0.946, 4.78, 6.73], [2.177, 1.953, 5.13], [5.321, 0.977, 14.893], [8.712, 1.345, 7.837], [6.539, 9.793, 10.636], [7.343, 9.203, 6.777], [6.665, 4.953, 6.236], [5.527, 2.381, 12.341], [1.139, 9.95, 5.65], [3.346, 1.236, 12.387], [3.914, 5.424, 9.46], [8.544, 0.18, 8.961], [5.803, 9.532, 7.168], [6.145, 2.661, 7.707], [0.892, 7.412, 6.388], [7.179, 6.339, 8.395], [7.133, 4.334, 12.716], [1.352, 3.685, 9.083], [9.243, 9.239, 11.345], [2.012, 0.276, 8.625], [4.918, 3.121, 5.392], [3.011, 4.862, 10.689], [10.025, 1.533, 5.548], [1.93, 0.412, 10.206], [9.894, 5.333, 13.999], [5.176, 4.478, 9.183], [3.613, 2.255, 5.902], [4.709, 6.788, 9.765], [5.117, 10.361, 11.203], [2.082, 9.607, 23.022], [9.088, 7.936, 24.152], [0.349, 5.499, 22.543], [0.263, 6.22, 20.587], [9.099, 2.635, 21.948], [5.401, 3.854, 16.84], [9.098, 4.51, 23.049], [3.515, 4.142, 19.295], [5.415, 8.435, 20.635], [7.339, 6.691, 24.28], [7.517, 8.736, 20.838], [7.292, 1.069, 21.705], [5.586, 1.544, 23.726], [10.257, 7.303, 16.434], [5.613, 4.077, 19.03], [3.275, 5.858, 20.391], [2.001, 9.699, 13.423], [4.31, 10.142, 17.332], [3.829, 0.208, 23.559], [7.33, 0.208, 23.57], [5.586, 7.944, 24.145], [3.474, 8.67, 20.552], [4.001, 3.709, 21.389], [0.841, 5.905, 14.242], [2.439, 7.505, 16.206], [3.841, 9.13, 24.862], [4.283, 6.483, 14.855], [9.089, 1.54, 23.742], [0.347, 0.09, 19.802], [6.436, 10.495, 16.119], [7.556, 0.03, 19.903], [3.849, 5.502, 22.542], [3.704, 5.167, 17.483], [2.088, 1.544, 23.724], [7.548, 6.111, 20.684], [2.077, 7.037, 22.345], [6.98, 5.649, 18.856], [3.898, 1.284, 21.821], [0.565, 9.682, 15.65], [8.733, 6.773, 18.501], [2.154, 2.643, 21.874], [5.599, 4.516, 23.039], [4.354, 3.683, 15.171], [0.328, 0.206, 23.569], [5.579, 7.036, 22.339], [3.838, 6.689, 24.283], [2.149, 2.878, 19.876], [0.334, 9.126, 24.87], [5.764, 8.584, 15.555], [8.461, 2.293, 17.856], [7.328, 9.129, 24.87], [2.698, 1.161, 15.808], [2.098, 4.514, 23.04], [0.339, 6.685, 24.289], [7.346, 3.542, 21.502], [7.354, 5.5, 22.542], [0.307, 3.561, 21.629], [4.02, 2.409, 17.814], [7.242, 0.595, 17.961], [5.587, 9.609, 23.01], [3.776, 1.981, 14.292], [0.46, 8.858, 20.834], [9.689, 5.423, 17.158], [9.191, 7.651, 20.3], [5.591, 2.603, 22.049], [2.085, 7.939, 24.15], [6.269, 5.671, 16.901], [9.26, 9.546, 19.178], [0.46, 1.01, 21.642], [9.091, 7.033, 22.344], [9.082, 9.603, 23.024], [1.942, 7.496, 20.329], [8.988, 5.037, 15.332], [1.812, 0.49, 18.438], [9.602, 7.807, 10.699], [1.045, 8.273, 16.733], [4.606, 7.251, 17.066], [8.059, 0.239, 15.19], [7.001, 2.71, 16.404], [9.751, 2.286, 16.523], [3.194, 0.895, 17.437], [8.443, 4.233, 18.334], [9.997, 9.426, 12.776], [9.164, 1.591, 19.785], [5.655, 7.289, 18.999], [5.23, 7.645, 14.103], [10.026, 3.751, 13.472], [4.378, 8.391, 12.909], [6.601, 6.834, 13.432], [0.982, 4.847, 17.171], [2.397, 5.095, 15.511], [0.333, 1.389, 13.679], [5.629, 10.226, 19.926], [0.547, 10.147, 13.972], [2.844, 9.312, 11.352], [8.54, 2.274, 14.654]]}, "structure_after_r2SCAN": {"cell_angstrom": [10.5, 10.5, 30.0], "elements": "Si O Si O O O O Si Si Si O Si Si O O O O O Si O O O Si Si O O Si O O Si Si O Si O O O O O Si O O Si O O O O O Si Si O O O O Si Si O O O O O O Si Si O O O O Si O Si O O O Hf Hf O Hf Hf O Hf Hf O O O O O O O O O Hf Hf Hf O O O O O O O Hf Hf Hf Hf O O O O Hf O O O Hf O O Hf O O O O O Hf O O O O O Hf O O O O Hf O Hf Hf Hf Hf O O O O O Hf O O O V Dy O O O V O O O O V O O O O Dy O O V Dy Dy", "tags": "111110010000110110011101010101100001001110000101001011000001110010111011222111211211211111222111121211121212111112122212112122121112111112111221111111111111111111111111", "positions_angstrom": [[6.342, 6.902, 9.666], [7.634, 9.374, 11.727], [1.475, 4.278, 10.583], [2.061, 3.313, 14.065], [7.101, 0.47, 9.675], [4.228, 0.771, 6.076], [3.615, 0.023, 8.431], [0.349, 6.926, 10.151], [8.544, 1.323, 6.192], [1.654, 8.799, 6.697], [7.317, 7.693, 6.174], [6.32, 3.353, 6.229], [7.467, 5.882, 12.444], [7.052, 3.114, 10.263], [10.498, 6.438, 8.618], [7.06, 6.243, 10.94], [1.323, 8.285, 18.365], [3.289, 8.769, 6.527], [4.272, 9.977, 7.046], [6.354, 8.507, 9.712], [1.209, 3.05, 11.584], [8.994, 6.169, 12.852], [1.027, 1.058, 5.908], [5.789, 3.02, 9.242], [3.034, 5.487, 8.093], [4.621, 2.095, 9.913], [7.544, 6.204, 6.816], [1.692, 7.725, 10.512], [8.376, 9.32, 8.057], [4.599, 1.445, 11.387], [7.09, 2.896, 11.878], [3.107, 3.1, 7.203], [0.102, 6.146, 7.038], [7.594, 2.522, 5.644], [7.888, 10.376, 5.777], [8.154, 1.914, 12.467], [9.104, 5.886, 6.509], [1.35, 9.315, 8.238], [0.831, 2.902, 13.13], [9.552, 10.375, 10.192], [0.425, 5.46, 10.899], [2.081, 4.222, 7.738], [1.308, 1.248, 7.513], [0.946, 4.78, 6.73], [2.177, 1.953, 5.13], [5.319, 1.072, 14.915], [8.712, 1.345, 7.837], [6.524, 9.795, 10.623], [7.343, 9.203, 6.777], [6.665, 4.953, 6.236], [5.572, 2.367, 12.308], [1.139, 9.95, 5.65], [3.36, 1.278, 12.384], [3.91, 5.432, 9.46], [8.544, 0.18, 8.961], [5.803, 9.532, 7.168], [6.145, 2.661, 7.707], [0.892, 7.412, 6.388], [7.179, 6.339, 8.395], [7.162, 4.313, 12.7], [1.354, 3.691, 9.082], [9.218, 9.236, 11.338], [2.012, 0.276, 8.625], [4.918, 3.121, 5.392], [3.006, 4.876, 10.691], [10.025, 1.533, 5.548], [1.926, 0.421, 10.204], [9.9, 5.385, 13.949], [5.176, 4.491, 9.186], [3.613, 2.255, 5.902], [4.695, 6.803, 9.754], [5.102, 10.367, 11.183], [2.09, 9.707, 22.957], [9.096, 8.036, 24.087], [0.357, 5.599, 22.478], [0.275, 6.336, 20.531], [9.111, 2.738, 21.893], [5.409, 3.947, 16.774], [9.105, 4.61, 22.984], [3.52, 4.21, 19.23], [5.434, 8.537, 20.58], [7.347, 6.791, 24.215], [7.532, 8.854, 20.785], [7.308, 1.18, 21.646], [5.594, 1.644, 23.661], [10.232, 7.409, 16.337], [5.63, 4.178, 18.956], [3.28, 5.946, 20.315], [1.982, 9.751, 13.381], [4.315, 10.192, 17.298], [3.837, 0.308, 23.494], [7.338, 0.308, 23.505], [5.593, 8.044, 24.08], [3.494, 8.765, 20.561], [4.007, 3.806, 21.32], [0.848, 5.964, 14.156], [2.413, 7.583, 16.105], [3.848, 9.23, 24.797], [4.254, 6.528, 14.821], [9.097, 1.64, 23.677], [0.348, 0.221, 19.744], [6.444, 10.528, 16.08], [7.558, 0.141, 19.843], [3.857, 5.602, 22.477], [3.696, 5.255, 17.416], [2.096, 1.644, 23.659], [7.532, 6.226, 20.619], [2.085, 7.137, 22.28], [6.988, 5.772, 18.785], [3.908, 1.388, 21.766], [0.557, 9.786, 15.614], [8.742, 6.894, 18.446], [2.157, 2.743, 21.821], [5.607, 4.616, 22.974], [4.345, 3.762, 15.115], [0.336, 0.306, 23.504], [5.587, 7.136, 22.274], [3.846, 6.789, 24.218], [2.159, 2.938, 19.816], [0.342, 9.226, 24.805], [5.745, 8.624, 15.494], [8.465, 2.406, 17.8], [7.336, 9.229, 24.806], [2.7, 1.209, 15.777], [2.106, 4.614, 22.976], [0.347, 6.785, 24.224], [7.354, 3.652, 21.44], [7.362, 5.6, 22.477], [0.316, 3.672, 21.563], [4.033, 2.489, 17.766], [7.255, 0.693, 17.888], [5.595, 9.709, 22.945], [3.777, 2.046, 14.272], [0.491, 8.981, 20.749], [9.713, 5.542, 17.103], [9.212, 7.772, 20.238], [5.601, 2.708, 21.994], [2.092, 8.039, 24.086], [6.242, 5.782, 16.84], [9.276, 9.659, 19.122], [0.455, 1.123, 21.584], [9.099, 7.133, 22.279], [9.09, 9.703, 22.96], [1.973, 7.598, 20.273], [9.002, 5.118, 15.292], [1.836, 0.523, 18.377], [9.574, 7.807, 10.687], [1.037, 8.349, 16.668], [4.565, 7.324, 17.03], [8.031, 0.296, 15.113], [7.021, 2.833, 16.339], [9.743, 2.327, 16.468], [3.216, 0.959, 17.398], [8.453, 4.354, 18.25], [9.972, 9.417, 12.773], [9.165, 1.708, 19.726], [5.656, 7.406, 18.93], [5.23, 7.658, 14.068], [10.015, 3.793, 13.447], [4.395, 8.402, 12.862], [6.583, 6.791, 13.442], [0.994, 4.945, 17.114], [2.399, 5.158, 15.442], [0.297, 1.417, 13.628], [5.639, 10.329, 19.868], [0.523, 10.189, 13.931], [2.828, 9.31, 11.334], [8.507, 2.34, 14.607]]}, "notes_on_the_results": {"known_limit": "Where our DFT code holds a lanthanide's 4f shell in the core, it uses pslibrary's PAW files with an added f projector. That projector was set by agreement with VASP, so a repeat in VASP isn't wholly independent. "}, "run_times": ["melt and quench of 2 cells with the learned potential PET-MAD, 64 runs (168 atoms): 2,543 to 5,725 s each on 4 vCPUs (AMD EPYC, Intel Xeon).", "r²SCAN relaxation in our DFT code, 128 runs (168 atoms): 115 to 1,198 s each on 16 vCPUs (AMD EPYC, Intel Xeon).", "HSE06 single point in our DFT code, 4 runs (168 atoms): 693 to 1,513 s each on 16 vCPUs (AMD EPYC, Intel Xeon)."]}